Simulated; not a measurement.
{"formula": "Ru4Al3Si", "space_group": "R-3m", "property": "Mössbauer parameters", "of": {"nucleus": "99Ru"}, "method": {"name": "r²SCAN", "program": "dft", "known_error": "In our tests its isomer shifts missed 11 measured ones by 0.06 mm/s on average, of a range of 1.9."}, "notes": ["The parameters are for atoms at rest. Velocities are for the γ ray of 89.4 keV. The coupling is eQVzz, for the excited level's tabulated quadrupole moment Q of +231 mb (Stone, IAEA, INDC(NDS)-0833, 2021). A site's number counts its element's sites in the structure's order.", "The isomer shift is against Ru metal, from the density at the nucleus by a straight line that is fitted to the measured shifts of 11 sites. Four of those are complex ions, which we calculated in salts of our own choice. We haven't compared this nucleus's calculated couplings with measured ones."], "caution": "The crystal's structure or ground state is in some doubt; see the notes after the results.", "structure": {"cell": {"a": 4.186, "c": 20.493}, "sites": [["Ru", "6c", 0, 0, 0.1279], ["Ru", "6c", 0, 0, 0.3778], ["Al", "3a", 0, 0, 0], ["Al", "6c", 0, 0, 0.2524], ["Si", "3b", 0, 0, 0.5]], "relaxed_in": "r²SCAN", "starting_structure": "a guess, made by putting other elements into another crystal's structure, and relaxing or resizing it with learned potentials"}, "values": {"sites": {"Ru1": {"isomer_shift_mm_per_s": -0.42, "quadrupole_coupling_mm_per_s": 0.01, "Vzz_1e21_V_per_m2": 0.08, "asymmetry": 0, "Vzz_axis": "along c (towards a neighbouring Al)"}, "Ru2": {"isomer_shift_mm_per_s": -0.39, "quadrupole_coupling_mm_per_s": 0.03, "Vzz_1e21_V_per_m2": 0.35, "asymmetry": 0, "Vzz_axis": "along c (along its bonds to Al and Si)"}}, "mean_isomer_shift_mm_per_s": -0.4}, "ground_state": {"method": "r²SCAN", "program": "dft", "energy_above_hull_meV_per_atom": 0, "magnetic_order": "none"}, "notes_on_the_results": {"notes": ["By Löwdin's projections, Ru1's d orbitals hold 7.59 electrons, and dxy + dx²−y² − (dxz + dyz)/2 − dz² is −0.05, with z along the axis of Vzz; Ru2's d orbitals hold 7.65 electrons, and dxy + dx²−y² − (dxz + dyz)/2 − dz² is +0.06, with z along the axis of Vzz. These counts move charge from anions to cations, so they compare only between sites with like neighbours, and to about 0.03 electron. A positive imbalance makes Vzz more positive, but uneven p orbitals, which aren't counted, often outweigh it.", "The remaining notes are on the crystal's structure and ground state.", "Learned potentials relaxed some other structures of this formula and put them higher, and DFT didn't calculate them, so one may still be lower."]}, "run_times": {"this_property": ["r²SCAN single point with electric field gradients, 2 runs (8 atoms): 8 s (2,048 k-points) and 12 s (4,000 k-points) on 16 vCPUs (AMD EPYC).", "r²SCAN single point (8 atoms, 864 k-points): 16 s on 4 vCPUs (AMD EPYC).", "Together these used 6.4 vCPU-minutes."]}}